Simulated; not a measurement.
{"formula": "Mg2Ni7Al12", "space_group": "P-6", "property": "Bader charges", "method": {"name": "r²SCAN, with Bader's analysis of the density", "program": "our DFT code", "known_error": "In our tests on over 100 crystals, our DFT code's and VASP's mean charges of an element differed by 0.01 e in the median, and by about 0.3 e at most, in perchlorates, where our DFT code's match a calculation with all the electrons."}, "notes": ["Sites are numbered by element in the order of the structure's list, and are given only where an element's atoms differ by 0.05 e or more.", "A Bader charge is not an oxidation state: in a salt it's usually smaller, and in an alloy it also counts how the atoms share the space.", "Our own script averages the atoms' charges, and gives any maximum of the density on a bond between two like atoms of a non-metal or metalloid to those atoms.", "Electrons between the atoms, as in an electride, count as an atom's unless the density has a maximum there."], "values": {"mean_charges_e": {"Mg": 1.58, "Ni": -3.04, "Al": 1.51}, "charges_of_unlike_sites_e": {"Ni1": -2.68, "Ni2": -2.88, "Ni3": -3.31, "Al1": 1.39, "Al2": 1.61, "Al3": 1.54, "Al4": 1.5}, "mean_basin_volumes_Å3": {"Mg": 5.9, "Ni": 25.4, "Al": 8.2}}, "structure": {"cell": {"a": 10.59, "c": 2.967}, "sites": [["Mg", "1a", 0, 0, 0], ["Mg", "1d", "1/3", "2/3", 0.5], ["Ni", "1e", "2/3", "1/3", 0], ["Ni", "3j", 0.0812, 0.4649, 0], ["Ni", "3k", 0.2401, 0.1967, 0.5], ["Al", "3j", 0.1118, 0.71, 0], ["Al", "3j", 0.4009, 0.1676, 0], ["Al", "3k", 0.0523, 0.2665, 0.5], ["Al", "3k", 0.5168, 0.4166, 0.5]], "relaxed_in": "r²SCAN", "starting_structure": "a calculated one from the Alexandria database"}, "ground_state": {"method": "r²SCAN", "program": "our DFT code", "energy_above_hull_meV_per_atom": 120, "magnetic_order": "none"}, "run_times": {"this_property": ["Our DFT code, r²SCAN single point with Bader charges (21 atoms, 425 k-points): 53 s on 16 vCPUs (Intel Xeon)."]}}